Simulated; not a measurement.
{"formula": "DyVO4", "space_group": "I4_1/amd", "property": "relaxed structure and ground state", "method": {"name": "PBE", "program": "VASP 6.6.1", "in_general": "The crystal is relaxed with density functional theory in VASP, a plane-wave PAW code, using PBE, a GGA functional, with spin. DFT starts from a learned potential's guess (PET-MAD or PET-OMat) where that lies near the starting structure, and from the starting structure too where the guess goes far. A few collinear magnetic orders are tried wherever a moment survives, and the relaxation keeps the starting symmetry unless such an order lowers it. All this is at 0 K, for perfectly ordered crystals, without zero-point energy, spin–orbit coupling, a Hubbard U or long-range dispersion forces. VASP gives the energies, forces and stresses, and our own optimiser moves the atoms and the cell, with the stress corrected for the finite cutoff.", "caveats": ["Holding 4f in the core can leave false steps in formation energy against La and Lu, which keep it in the valence. We haven't measured them in PBE. A frozen 4f shell overstates the lanthanides' contraction. In our r²SCAN tests against measured cells, insulators' volumes were typically 2% too large with Pr or Nd and 1 to 2% too small with Dy to Tm, against 0.5% too large with Y, La or Lu.", "Our PAW files hold the 4f electrons of Dy in the core, as those of a trivalent ion, so its 4f moments and levels are left out unless a method treats that shell by name."]}, "notes": ["Dy is calculated as trivalent, with its 4f electrons held in the core, so their moment and levels are left out.", "Holding 4f in the core can leave false steps in formation energy against La and Lu, which keep it in the valence. We haven't measured them in PBE. A frozen 4f shell overstates the lanthanides' contraction. In our r²SCAN tests against measured cells, insulators' volumes were typically 2% too large with Pr or Nd and 1 to 2% too small with Dy to Tm, against 0.5% too large with Y, La or Lu."], "structure": {"origin_choice": 2, "cell": {"a": 7.193, "c": 6.307}, "sites": [["Dy", "4a", 0, 0.75, 0.125], ["V", "4b", 0, 0.25, 0.375], ["O", "16h", 0, 0.0661, 0.2008]], "relaxed_in": "PBE", "starting_structure": "a measured one from the Crystallography Open Database", "before_relaxation": {"space_group": "I4_1/amd", "origin_choice": 2, "cell": {"a": 7.143, "c": 6.313}, "sites": [["Dy", "4a", 0, 0.75, 0.125], ["V", "4b", 0, 0.25, 0.375], ["O", "16h", 0, 0.065, 0.199]]}}, "values": {"volume_Å3_per_atom": 13.6, "density_g_per_cm3": 5.65, "formation_energy_eV_per_atom": -3.051, "band_gap_eV": 2.9, "least_direct_gap_eV": 2.9, "magnetic_order_without_4f_moments": "none"}, "measured": ["Measured at an unlisted temperature: a = 7.143 Å and c = 6.313 Å (Fuess and Kallel, Journal of Solid State Chemistry 5, 11, 1972; COD 1526060). The relaxed volume is 1.3% larger. In the measured cell, the relaxed fractional coordinates put every atom within 0.02 Å of its measured place."], "notes_on_the_results": {"notes": ["Relaxed DyVO₄: space group I4_1/amd, 12 atoms in the primitive cell, 13.60 Å³ per atom, 5.65 g/cm³", "Neighbours: Dy has 8 O (4 at 2.32 and 4 at 2.44 Å) [distorted DyO₈ triangular dodecahedron]. V has 4 O at 1.72 Å [VO₄ tetrahedron, angles 101 to 114°]. O has 1 V at 1.72 Å and 2 Dy at 2.32 and 2.44 Å. The shortest Dy–V distance is 3.15 Å, Dy–Dy 3.93 Å and V–V 3.93 Å.", "Formation energy: −3.051 eV per atom, from hcp Dy (space group P6_3/mmc), bcc V (space group Im-3m) and O₂ molecules.", "Magnetism: no moments survive from a start with parallel spins. Dy's 4f moment is left out, since its 4f electrons are held in the core.", "Band gap (PBE): 2.90 eV, direct, at Γ."]}, "run_times": {"this_calculation": ["VASP, PBE single point, 2 runs (12 atoms): 36 s (3×3×3 k-mesh, spin-polarised, light settings) and 49 s (5×5×5 k-mesh) on 16 vCPUs.", "The learned potential PET-OMat, finite-difference Hessian to precondition DFT's relaxation (12 atoms): 15 s on 4 vCPUs (AMD EPYC).", "VASP, PBE relaxation (12 atoms, 3×3×3 k-mesh, 3 steps): 42 s on 16 vCPUs (AMD EPYC).", "VASP, PBE single point with band energies (12 atoms, 4×4×4 k-mesh, bands at 79 k-points): 52 s on 16 vCPUs (AMD EPYC).", "Together these used 49 vCPU-minutes."]}}